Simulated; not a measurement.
{"series": "Interstitials at interface 1, in a stack of amorphous SiO₂ between TaN(001) electrodes with 4.0 more O per nm², by the element", "what_changes": "the element", "about": "These values are gathered from the members' own records, and the series may have further members that aren't given here. A pair of members is compared in the methods that have both. The methods disagree on it if two put it in opposite orders, each by more than any stated margin, and it's otherwise too close to tell if one is within that margin. Signs are counted likewise. A percentage is null where the mean size is within the margin. Agreement between methods doesn't show that they're right.", "quantities": [{"quantity": "the formation energy at the electrode's Fermi level, with atoms from their elements, in eV", "methods_and_checks": ["Plane-wave PAW DFT, with waves that fade out about a cutoff of 510 eV and end at 561, a shifted 2×2×1 k-mesh and 0.2 eV of Gaussian smearing, extrapolated to none. The meta-GGA r²SCAN relaxed all the atoms, and so did the screened hybrid HSE06 for a defect that was put over 3.5 Å into the oxide. The other values, with the meta-GGA LAK's and the GGA PBEsol's, are single points on r²SCAN's structures. Each functional's last run had a search for lower electronic states, and a free spin unless a note says otherwise. A hybrid gives the oxide the widest gap of these, and is the least suited to the metal. Against 10 measured barriers for electrons, in stacks with stoichiometric interfaces, HSE06 was 1.34 eV off on average (42% of their size), mostly too low. That failed our check, as it did no better between like cases than predicting no change. Against 8 measured barriers for electrons, in stacks with oxidised interfaces, HSE06 was 0.80 eV off on average (25% of their size), mostly too low. That failed our check, as it did no better between like cases than predicting no change. A defect's shift of the barrier had the measured sign in 9 of 9 cases in HSE06, as a median over sites, though 7 of those medians were under 0.1 eV. No formation energy or size of a shift was checked. The cell is neutral, so any charge on the defect comes from the electrodes, whose Fermi level sets it. Every value is for this cell's 8.0 × 10¹³ defects per cm², with no correction to a lone defect. Inside the oxide that density favours smaller charges, lowers a positive defect's levels and raises a negative one's. No value has vibrations or temperature."], "members": [{"member": "F, 1.7 Å from the electrode's outer plane at interface 1", "HSE06": -4.07, "LAK": -4.41, "r²SCAN": -4.28, "PBEsol": -3.94}, {"member": "H, 1.6 Å from the electrode's outer plane at interface 1", "HSE06": 0.07, "LAK": -0.03, "r²SCAN": 0.06, "PBEsol": 0.09}, {"member": "N, 2.0 Å from the electrode's outer plane at interface 1", "note": "In r²SCAN the bonding also changed over 5 Å from the defect (Ta117–O272), which is particular to this model, and the bands' shifts include that dipole. The barrier's shift is this form's, and not the defect's in general. In r²SCAN another form, in which no atom has left its site, is 0.68 eV higher, and at this cell's density shifts it by +0.58 eV instead of +0.33. The defect's forces on r²SCAN's structure reach 0.6 eV/Å in PBEsol, so a relaxation of its own would lower that energy.", "HSE06": -0.03, "LAK": -0.69, "r²SCAN": -0.51, "PBEsol": -0.25}, {"member": "O, 2.0 Å from the electrode's outer plane at interface 1", "note": "In r²SCAN the bonding also changed over 5 Å from the defect (Ta117–O272), which is particular to this model, and the bands' shifts include that dipole. The barrier's shift is this form's, and not the defect's in general. In r²SCAN another form, in which no atom has left its site, is 0.21 eV higher, and at this cell's density shifts it by +0.37 eV instead of +0.17.", "HSE06": -3.37, "LAK": -3.87, "r²SCAN": -3.7, "PBEsol": -3.46}], "agreement": {"margin": 0.05, "all methods": {"on_each_member's_sign": {"agree": 2, "disagree": 0, "too_close_to_tell": 2}, "on_each_pair's_order": {"agree": 6, "disagree": 0}}, "LAK against HSE06": {"on_each_member's_sign": {"agree": 2, "disagree": 0, "too_close_to_tell": 2}, "on_each_pair's_order": {"agree": 6, "disagree": 0}, "mean_difference": -0.4, "mean_absolute_difference_as_percent_of_the_mean_size": 21.2, "mean_absolute_difference_in_changes_between_members_as_percent_of_their_mean_size": 11.7}, "r²SCAN against HSE06": {"on_each_member's_sign": {"agree": 3, "disagree": 0, "too_close_to_tell": 1}, "on_each_pair's_order": {"agree": 6, "disagree": 0}, "mean_difference": -0.258, "mean_absolute_difference_as_percent_of_the_mean_size": 13.7, "mean_absolute_difference_in_changes_between_members_as_percent_of_their_mean_size": 9.7}, "PBEsol against HSE06": {"on_each_member's_sign": {"agree": 3, "disagree": 0, "too_close_to_tell": 1}, "on_each_pair's_order": {"agree": 6, "disagree": 0}, "mean_difference": -0.04, "mean_absolute_difference_as_percent_of_the_mean_size": 6.1, "mean_absolute_difference_in_changes_between_members_as_percent_of_their_mean_size": 7.4}}}, {"quantity": "the shift of the electron barrier at the nearer interface, in eV", "methods_and_checks": ["Plane-wave PAW DFT, with waves that fade out about a cutoff of 510 eV and end at 561, a shifted 2×2×1 k-mesh and 0.2 eV of Gaussian smearing, extrapolated to none. The meta-GGA r²SCAN relaxed all the atoms, and so did the screened hybrid HSE06 for a defect that was put over 3.5 Å into the oxide. The other values, with the meta-GGA LAK's and the GGA PBEsol's, are single points on r²SCAN's structures. Each functional's last run had a search for lower electronic states, and a free spin unless a note says otherwise. A hybrid gives the oxide the widest gap of these, and is the least suited to the metal. Against 10 measured barriers for electrons, in stacks with stoichiometric interfaces, HSE06 was 1.34 eV off on average (42% of their size), mostly too low. That failed our check, as it did no better between like cases than predicting no change. Against 8 measured barriers for electrons, in stacks with oxidised interfaces, HSE06 was 0.80 eV off on average (25% of their size), mostly too low. That failed our check, as it did no better between like cases than predicting no change. A defect's shift of the barrier had the measured sign in 9 of 9 cases in HSE06, as a median over sites, though 7 of those medians were under 0.1 eV. No formation energy or size of a shift was checked. The cell is neutral, so any charge on the defect comes from the electrodes, whose Fermi level sets it. Every value is for this cell's 8.0 × 10¹³ defects per cm², with no correction to a lone defect. Inside the oxide that density favours smaller charges, lowers a positive defect's levels and raises a negative one's. No value has vibrations or temperature."], "members": [{"member": "F, 1.7 Å from the electrode's outer plane at interface 1", "HSE06": 0.28, "LAK": 0.27, "r²SCAN": 0.25, "PBEsol": 0.23}, {"member": "H, 1.6 Å from the electrode's outer plane at interface 1", "HSE06": 0.25, "LAK": 0.24, "r²SCAN": 0.23, "PBEsol": 0.22}, {"member": "N, 2.0 Å from the electrode's outer plane at interface 1", "note": "In r²SCAN the bonding also changed over 5 Å from the defect (Ta117–O272), which is particular to this model, and the bands' shifts include that dipole. The barrier's shift is this form's, and not the defect's in general. In r²SCAN another form, in which no atom has left its site, is 0.68 eV higher, and at this cell's density shifts it by +0.58 eV instead of +0.33. The defect's forces on r²SCAN's structure reach 0.6 eV/Å in PBEsol, so a relaxation of its own would lower that energy.", "HSE06": 0.34, "LAK": 0.34, "r²SCAN": 0.33, "PBEsol": 0.3}, {"member": "O, 2.0 Å from the electrode's outer plane at interface 1", "note": "In r²SCAN the bonding also changed over 5 Å from the defect (Ta117–O272), which is particular to this model, and the bands' shifts include that dipole. The barrier's shift is this form's, and not the defect's in general. In r²SCAN another form, in which no atom has left its site, is 0.21 eV higher, and at this cell's density shifts it by +0.37 eV instead of +0.17.", "HSE06": 0.17, "LAK": 0.18, "r²SCAN": 0.17, "PBEsol": 0.15}], "agreement": {"margin": 0.02, "all methods": {"on_each_member's_sign": {"agree": 4, "disagree": 0}, "on_each_pair's_order": {"agree": 5, "disagree": 0, "too_close_to_tell": 1}}, "LAK against HSE06": {"on_each_member's_sign": {"agree": 4, "disagree": 0}, "on_each_pair's_order": {"agree": 6, "disagree": 0}, "mean_difference": -0.0025, "mean_absolute_difference_as_percent_of_the_mean_size": 2.9, "mean_absolute_difference_in_changes_between_members_as_percent_of_their_mean_size": 13.0}, "r²SCAN against HSE06": {"on_each_member's_sign": {"agree": 4, "disagree": 0}, "on_each_pair's_order": {"agree": 5, "disagree": 0, "too_close_to_tell": 1}, "mean_difference": -0.015, "mean_absolute_difference_as_percent_of_the_mean_size": 5.8, "mean_absolute_difference_in_changes_between_members_as_percent_of_their_mean_size": 18.5}, "PBEsol against HSE06": {"on_each_member's_sign": {"agree": 4, "disagree": 0}, "on_each_pair's_order": {"agree": 5, "disagree": 0, "too_close_to_tell": 1}, "mean_difference": -0.035, "mean_absolute_difference_as_percent_of_the_mean_size": 13.5, "mean_absolute_difference_in_changes_between_members_as_percent_of_their_mean_size": 18.5}}}]}